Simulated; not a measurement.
{"material": "amorphous Hf₅₄Zr₂₆Al₁₅La₅ oxide", "nominal_atomic_percent": {"Al": 5.17, "Hf": 18.62, "La": 1.72, "O": 65.52, "Zr": 8.97}, "how_its_cells_were_made": "The learned potential PET-MAD-S 1.6 cooled 6 melts of about 100 atoms (starting temperature 4300 to 4500 K) at 94 to 99 K/ps, with its pressure corrected to DFT's, to 45% of their starting temperature, and then to 300 K in a few ps. VASP, in r²SCAN+rVV10 without spin, then relaxed each glass's atoms and volume at 0 K. Springs kept the hot anions from pairing. So fast a quench leaves more disorder than a real glass has, and the composition may really crystallise or unmix.", "cell": "Number 1 of 6. One cell's values scatter about the glass's.", "atoms_in_the_cell": {"Al": 5, "Hf": 19, "La": 1, "O": 65, "Zr": 9}, "structure": {"method": "A learned potential's quench, last relaxed in r²SCAN+rVV10 by our DFT code.", "cubic_cell_side_angstrom": 10.622, "positions_angstrom": {"Al": [[0.99, 3.28, 9.57], [2.93, 1.01, 10.61], [3.08, 7.17, 8.18], [2.15, 5.81, 0.2], [7.89, 1.98, 3.4]], "Hf": [[4.3, 5.48, 2.53], [10.21, 1.14, 1.53], [2.77, 9.0, 3.14], [5.1, 7.35, 5.1], [7.54, 5.9, 7.63], [10.1, 7.41, 1.84], [2.92, 1.99, 7.28], [7.41, 5.25, 3.86], [5.46, 0.28, 2.34], [4.66, 10.59, 5.43], [7.76, 9.44, 3.98], [6.22, 8.9, 8.16], [1.9, 5.42, 5.72], [9.4, 7.34, 5.33], [9.82, 3.73, 6.48], [7.03, 5.88, 0.18], [4.38, 8.38, 0.02], [0.23, 0.94, 4.77], [10.46, 6.47, 8.77]], "La": [[6.65, 2.35, 6.55]], "O": [[4.29, 2.02, 5.57], [0.8, 5.78, 1.63], [4.31, 8.33, 8.51], [6.05, 9.49, 10.18], [9.25, 2.88, 2.52], [10.58, 10.24, 9.12], [10.54, 2.84, 8.25], [9.19, 0.59, 3.43], [8.05, 1.32, 8.27], [3.52, 8.86, 5.22], [7.48, 3.35, 4.48], [2.65, 4.59, 4.0], [10.55, 2.8, 0.27], [3.76, 0.49, 3.55], [5.94, 4.78, 7.01], [5.45, 4.44, 10.05], [8.17, 7.45, 0.91], [1.46, 7.89, 8.02], [3.1, 0.01, 6.87], [2.51, 7.56, 10.58], [8.72, 5.65, 9.39], [1.31, 8.45, 1.99], [7.6, 3.72, 0.15], [8.69, 9.33, 5.83], [4.72, 2.45, 8.1], [10.51, 7.62, 10.38], [9.5, 8.38, 3.53], [8.63, 0.99, 0.21], [3.61, 7.17, 3.41], [1.07, 2.15, 3.09], [3.44, 6.62, 6.48], [4.53, 3.27, 2.78], [9.23, 5.71, 2.95], [6.65, 0.76, 4.26], [8.13, 9.21, 8.77], [7.38, 7.32, 4.31], [9.37, 1.82, 5.9], [5.18, 6.8, 1.0], [1.46, 0.58, 0.92], [6.34, 7.5, 6.69], [0.4, 10.48, 6.54], [6.47, 6.85, 9.12], [4.15, 9.42, 1.72], [7.11, 9.77, 2.03], [9.92, 9.66, 1.18], [1.37, 9.95, 4.34], [2.82, 4.02, 6.99], [0.96, 5.01, 9.75], [2.4, 2.23, 9.38], [6.4, 4.92, 2.04], [3.01, 10.02, 9.96], [1.67, 2.12, 5.59], [0.2, 4.38, 4.76], [8.53, 5.46, 5.7], [5.98, 10.45, 6.92], [8.22, 3.86, 7.7], [3.25, 5.76, 9.15], [4.47, 1.42, 0.78], [5.67, 9.16, 4.22], [5.43, 5.55, 4.35], [6.78, 1.83, 1.99], [0.85, 7.29, 5.35], [9.2, 7.24, 7.36], [0.43, 5.25, 7.14], [3.18, 4.73, 1.11]], "Zr": [[5.65, 3.15, 0.99], [8.78, 2.69, 9.6], [1.77, 9.08, 6.29], [1.14, 9.3, 10.49], [9.28, 10.48, 7.64], [3.05, 2.56, 3.94], [0.11, 4.2, 2.76], [4.5, 4.46, 8.29], [8.11, 9.52, 0.2]]}}, "density": {"method": "The volume that VASP's r²SCAN+rVV10 gave after the learned potential's quench.", "known_error": "It was 4% from the measured density (root mean square) in 45 oxide glasses and dense films.", "g_per_cm3": 7.66}, "thermal_conductivity": {"method": "Calculated by the harmonic theory of Allen and Feldman, in r²SCAN+rVV10 without spin, by our plane-wave PAW DFT code. That relaxed the cell's atoms again at its volume, to 0.003 eV/Å, and found its force constants by perturbation theory, at 500 eV and Γ. They were interpolated to 4×4×4 wavevectors, with the long-ranged forces of the Born charges. A mode's diffusivity sums its couplings to the others by the heat flux, and we gave that sum's delta function a Gaussian's standard deviation of 1.2 meV, which is four spacings of the lower half of the modes. The modes have Bose–Einstein statistics, and the structure is frozen at every temperature. Anharmonicity, the long free paths of sound waves, any electrons' heat and a film's interfaces are left out.", "known_error": "It usually reads low, and it failed its check on films. For about 55 bulk oxide glasses at room temperature, it gave a median 0.8 of the measured value, and 0.65 to 1.1 for eight in ten. About a quarter of those were measured as diffusivities, which we multiplied by our own heat capacities. For 19 oxide and nitride films the median was 0.8 too, but that range was 0.5 to 1.6, and it predicted the changes between one laboratory's films no better than assuming none. In–Zn and In–Ga–Zn oxides read 0.45 to 0.75, and no oxide of Hf or Zr could be checked. Other temperatures are nearly unchecked, and the cold values can be much lower still, as Si₃N₄'s was at 100 K.", "at_300_k_w_per_m_k": 0.901, "along_x_y_and_z_at_300_k_w_per_m_k": [0.864, 0.911, 0.929], "by_temperature_w_per_m_k": {"100 K": 0.417, "150 K": 0.595, "200 K": 0.731, "250 K": 0.83, "300 K": 0.901, "400 K": 0.99, "500 K": 1.04, "600 K": 1.07}}, "dielectric_response": {"method": "Perturbation theory in r²SCAN+rVV10 by our DFT code, on a shifted 2×2×2 mesh, with the ions' part from the harmonic modes at Γ. One soft mode can dominate that part in a cell.", "known_error": "These weren't themselves checked against measurements. In 356 oxide cells both constants were a median 2% above those of a method in VASP, whose static constant erred by about 25% against measured oxides. That one was 1.6 to 1.8 times too high for five of nine films with much La or Zr, and only 0.4 to 0.6 of the four highest measured constants, those of Nb₂O₅, SrTa₂O₆, LaLuO₃ and a bismuth borate.", "electronic_dielectric_constant": 4.35, "static_dielectric_constant": 20.1, "mean_born_charges_e": {"Al": 3.02, "Hf": 5.0, "La": 4.29, "O": -2.47, "Zr": 5.12}}, "run_times": ["r²SCAN+rVV10 relaxation, perturbation theory with a field and Allen–Feldman sums in our DFT code (99 atoms): 620 s on 16 vCPUs (AMD EPYC)."]}